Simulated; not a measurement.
{"formula": "Sr8ZnGa2", "space_group": "C2/m", "property": "Bader charges", "method": {"name": "r²SCAN, with Bader's analysis of the density", "program": "our DFT code", "known_error": "In our tests on over 100 crystals, our DFT code's and VASP's mean charges of an element differed by 0.01 e in the median, and by about 0.3 e at most, in perchlorates, where our DFT code's match a calculation with all the electrons."}, "notes": ["Sites are numbered by element in the order of the structure's list, and are given only where an element's atoms differ by 0.05 e or more.", "A Bader charge is not an oxidation state: in a salt it's usually smaller, and in an alloy it also counts how the atoms share the space.", "Our own script averages the atoms' charges, and gives any maximum of the density on a bond between two like atoms of a non-metal or metalloid to those atoms."], "caution": "Some of these results are doubtful; see the notes after them.", "structure": {"cell": {"a": 20.401, "b": 5.59, "c": 7.883, "beta": 107.63}, "sites": [["Sr", "4i", 0.0968, 0, 0.4454], ["Sr", "4i", 0.17, 0, 0.9643], ["Sr", "4i", 0.293, 0, 0.6804], ["Sr", "4i", 0.4638, 0, 0.2043], ["Zn", "2a", 0, 0, 0], ["Ga", "4i", 0.3151, 0, 0.2927]], "relaxed_in": "r²SCAN", "starting_structure": "a calculated one from the Alexandria database"}, "values": {"mean_charges_e": null}, "ground_state": {"method": "r²SCAN", "program": "our DFT code", "energy_above_hull_meV_per_atom": 28, "magnetic_order": "ferromagnetic", "kind_of_order_is_decided_in_this_method": false}, "notes_on_the_results": {"notes": ["A run for this analysis departs from the ground state's: a moment differs by 0.38 μB. So one of the two isn't converged, or they are in different states. For that reason its figures, which follow, don't count as the crystal's values.", "Bader charges, in e, as each element's mean: Sr +1.05, Zn −2.73 and Ga −2.83.", "Where an element's atoms differ, their charges by site are: Sr1 +0.94, Sr2 +1.14, Sr3 +1.06 and Sr4 +1.06.", "The atoms' regions have mean volumes, in Å³, of: Sr 28.6, Zn 70.6 and Ga 64.5.", "The remaining notes are on the crystal's structure and ground state.", "The magnetic order is undecided, since a rougher run with opposed spins, which are slight within the atomic spheres, ended near or below parallel spins and wasn't followed up. DFT often gives a metal weak moments that the real one lacks, so this one's may not be real."]}, "run_times": {"this_property": ["Our DFT code, r²SCAN single point with Bader charges, 2 runs (11 atoms, 200 k-points, spin-polarised): 2.7 to 2.8 min each on 16 vCPUs (AMD EPYC)."]}}